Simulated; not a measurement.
{"material": "amorphous SiO₂/largely crystalline HfO₂ with an oxide layer of Sr, at 10.9×10¹⁴ cations/cm²", "family": "thinner and thicker dipole layers between amorphous silica and largely crystalline hafnia", "design": {"dopant": "Sr", "codopant": null, "share": 50, "cations": 12}, "added_cations_1e14_per_cm2": {"Sr": 10.88}, "method": "Learned potentials made this structure. NEP89 quenched the two films, and PET-MAD relaxed them, and then, with every mass set to 25 u, melted the middle of the stack at 5000 K, held it at 3200 K for 4.5 ps, cooled it to 1400 K in 9 ps and then to 100 K, and relaxed it. r²SCAN at 500 eV (PAW, Γ point, dipole correction) then relaxed it for up to 12 steps, towards 0.12 eV/Å. Atoms tagged 0 stayed where the potentials put them, and those tagged 2 moved as one body. The undoped stacks' and crystalline oxides' values were calculated beforehand in the DFT code, with the same PAW files. A threshold shift is the vacuum step of a blank, which is the same stack with a layer of HfO₂, less this stack's. The blank's layer has as many cations as this one. What HSE06 adds to the blank is taken from a blank with eight. No cell was tested for whether bonds still join the silica to the hafnia.", "check_against_measurements": "At this dose the method failed its check. With La, Al and Y, mean shifts from the blank were 0.37 V off, where predicting no shift gives 0.29, though the three came out in the measured order. From the stack with no layer, which wasn't the check's zero, they were 0.20 V off. The measured values were interpolated or scaled from other doses, and the other elements and quantities are unchecked at this one. Measured with Sr alone, in other stacks: the most negative of five caps of unknown dose (Kirsch et al., Applied Physics Letters, 2008), whose shifts were 0.25 to 0.6 V in size (Sivasubramani et al., VLSI Symposium 2007).", "limits": "There is no silicon channel, gate metal or fixed charge, and the layer was put at the interface by hand. The potentials have no explicit long-range electrostatics. PET-MAD's energies favour large dipoles more than r²SCAN's do, so it probably exaggerates differences between layers. The slab's free faces can set its gap. The melt's height is fixed by an assumed volume for each oxide, which the added thickness mostly repeats.", "note": "This is one small glass. Its step scatters from glass to glass by 0.6 to 1.2 V, depending on the layer, so only the mean of many is a prediction. A state's shares are as the DFT code divides it among the atoms, and another division would give other shares.", "zero_of_the_shifts": "The blank only adds HfO₂ to HfO₂, which should shift nothing, yet its vacuum step lies 0.41 ± 0.05 V from that of the stack with no layer, for an unknown cause. So the zero of these shifts is unsure by about that much, and those from the blank were mostly more negative than the measured ones.", "threshold_shift_of_all_cells_V": {"mean": -1.608, "standard_error": 0.092, "cells": 128, "mean_from_the_stack_with_no_layer": -1.198}, "r2SCAN": {"vacuum_step_hafnia_less_silica_eV": -1.178, "slab_gap_eV": 3.691, "highest_filled_state_shares": {"Si": 0.04, "O": 0.94, "Hf": 0.0, "Sr": 0.01}, "lowest_empty_state_shares": {"Si": 0.0, "O": 0.43, "Hf": 0.55, "Sr": 0.02}, "threshold_shift_V": -0.937, "largest_force_left_eV_per_angstrom": 0.097, "dopants": {"Sr": {"effective_coordination_number": 5.42, "oxygen_bond_angstrom": 2.508, "share_of_its_oxygens_on_Si": 0.64, "share_of_its_oxygens_on_Hf": 0.45}}, "Si_O_Si_bridges": 39, "oxygens_on_one_Si": 18, "O_O_bonds": 0}, "structure_from_the_learned_potentials": {"cell_angstrom": [10.5, 10.5, 31.0], "elements": "Si O Si O Si O Si Si O O O Si O Si O O O Si O O O O Si O Si O O O O Si O O O O O O Si Si Si Si Si O O O O O Si O O O O O O O O O Si O O O Si Si O O O Si O Si O O Si Si O O Hf Hf O O Hf O Hf O O O O Hf Hf O Hf O Hf O O Hf O O O O O Hf O Hf O O O O Hf O O O O Hf O O Hf O O Hf Hf O O Hf O Hf Hf O Hf O O O Hf O O O Hf O O O O O O Hf Hf O Sr Sr Sr O O Sr O O Sr Sr O O O Sr O O Sr Sr Sr Sr O O O Sr", "tags": "010100001111110111111101100110010010111010000111100000100001010011010010121221122121122112221112211121211111221211112211122212121221221222121222111111111111111111111111", "positions_angstrom": [[3.743, 9.258, 7.583], [6.037, 5.497, 13.36], [0.996, 9.025, 6.742], [4.824, 1.204, 11.143], [5.669, 6.847, 7.749], [3.729, 0.395, 7.797], [1.188, 6.043, 6.422], [9.689, 3.949, 6.191], [7.363, 9.275, 12.47], [0.696, 9.277, 15.771], [7.314, 6.092, 11.284], [8.686, 1.324, 9.63], [1.249, 7.158, 10.285], [0.888, 5.918, 11.296], [6.398, 7.084, 9.174], [5.682, 10.171, 15.841], [5.675, 7.9, 14.688], [5.762, 1.043, 16.754], [0.395, 4.698, 10.236], [9.077, 0.168, 10.679], [5.856, 0.572, 18.288], [9.94, 6.965, 15.176], [3.985, 4.706, 6.544], [5.789, 3.837, 11.063], [5.676, 8.511, 16.167], [5.349, 4.508, 5.618], [6.988, 3.467, 7.452], [8.694, 2.58, 10.648], [1.376, 0.246, 13.207], [10.188, 5.199, 8.856], [9.614, 4.097, 7.818], [9.9, 9.086, 12.512], [8.946, 6.193, 9.141], [3.477, 3.138, 6.782], [10.246, 6.143, 12.352], [4.702, 2.614, 8.864], [6.641, 4.806, 12.053], [0.835, 7.826, 15.106], [4.709, 2.646, 10.539], [4.295, 1.884, 7.479], [8.306, 2.487, 12.315], [2.595, 9.152, 6.434], [4.532, 5.652, 7.794], [8.241, 4.316, 5.485], [0.747, 9.041, 8.352], [9.681, 2.139, 13.039], [2.803, 4.024, 12.506], [8.466, 8.273, 10.361], [8.007, 4.081, 12.634], [8.18, 1.117, 6.447], [0.695, 7.567, 6.075], [9.844, 1.242, 8.457], [0.072, 10.287, 6.253], [0.232, 5.026, 5.605], [1.576, 9.514, 10.975], [2.716, 5.594, 6.018], [6.854, 4.629, 6.3], [5.634, 1.477, 6.667], [7.288, 1.22, 8.858], [3.248, 3.256, 11.103], [9.772, 1.103, 6.805], [8.622, 9.369, 11.522], [5.046, 8.304, 7.246], [3.22, 8.6, 8.976], [2.364, 5.56, 11.975], [7.776, 6.888, 9.97], [6.85, 6.189, 6.81], [1.696, 8.552, 9.628], [0.929, 5.877, 8.033], [10.278, 2.436, 6.007], [1.028, 9.341, 12.566], [7.044, 1.832, 7.362], [6.462, 0.122, 20.977], [3.095, 3.081, 23.502], [5.201, 1.331, 20.041], [1.846, 6.573, 25.088], [5.949, 4.828, 25.512], [9.869, 6.741, 19.856], [3.027, 9.868, 21.42], [0.7, 4.824, 25.515], [1.847, 3.075, 25.088], [3.913, 1.366, 21.795], [8.344, 3.075, 23.502], [9.254, 1.382, 21.674], [9.906, 3.088, 16.18], [9.758, 8.323, 23.984], [7.096, 3.076, 25.089], [4.331, 4.765, 21.83], [2.92, 3.297, 21.353], [0.702, 8.324, 25.508], [4.509, 8.327, 23.984], [5.623, 10.077, 23.699], [1.003, 1.216, 17.967], [2.9, 6.608, 17.638], [1.24, 10.406, 20.725], [0.701, 1.326, 25.511], [8.343, 6.578, 23.502], [7.361, 4.672, 17.124], [1.071, 2.904, 20.37], [3.398, 6.583, 21.378], [3.142, 4.829, 25.46], [8.43, 6.583, 21.404], [0.372, 6.572, 23.699], [3.835, 2.945, 19.613], [4.412, 8.338, 21.852], [9.467, 9.844, 19.667], [8.263, 9.968, 21.346], [9.666, 8.393, 21.919], [0.374, 3.076, 23.698], [3.093, 10.075, 23.5], [7.387, 8.127, 20.79], [9.759, 4.824, 23.985], [1.554, 8.121, 18.508], [6.499, 2.816, 20.266], [0.062, 1.202, 19.657], [8.734, 1.905, 19.166], [8.393, 1.329, 25.46], [1.845, 10.074, 25.085], [8.467, 3.063, 17.455], [3.825, 10.227, 19.668], [1.949, 8.034, 21.354], [9.759, 1.326, 23.984], [5.951, 1.326, 25.514], [7.095, 6.576, 25.087], [8.302, 3.256, 20.878], [3.143, 8.326, 25.459], [0.445, 8.494, 20.109], [3.143, 1.327, 25.453], [4.277, 8.216, 17.023], [8.39, 4.827, 25.457], [4.509, 4.827, 23.985], [9.649, 4.77, 21.782], [8.394, 8.326, 25.46], [8.343, 10.077, 23.503], [0.407, 4.9, 19.955], [5.622, 3.076, 23.7], [3.094, 6.576, 23.502], [5.952, 8.328, 25.511], [9.195, 4.227, 19.152], [0.37, 10.075, 23.698], [1.479, 5.245, 18.319], [4.511, 1.326, 23.983], [7.097, 10.076, 25.089], [5.622, 6.578, 23.697], [5.647, 8.641, 19.298], [5.61, 3.925, 15.33], [0.992, 1.791, 11.345], [7.086, 1.685, 12.891], [7.098, 1.916, 16.388], [7.924, 7.219, 13.597], [1.534, 8.094, 13.53], [1.459, 3.349, 13.016], [8.825, 6.662, 17.437], [2.472, 3.154, 17.438], [4.006, 6.648, 19.47], [3.816, 4.18, 13.716], [7.254, 5.162, 20.828], [5.572, 4.758, 19.09], [2.034, 6.913, 15.764], [6.898, 8.066, 17.128], [2.546, 10.006, 17.33], [10.196, 0.847, 14.956], [5.508, 0.099, 13.058], [3.778, 6.607, 13.913], [4.421, 1.904, 16.462], [4.026, 5.11, 17.0], [1.927, 5.155, 21.26], [10.175, 4.443, 14.072]]}, "structure_after_r2SCAN": {"cell_angstrom": [10.5, 10.5, 31.0], "elements": "Si O Si O Si O Si Si O O O Si O Si O O O Si O O O O Si O Si O O O O Si O O O O O O Si Si Si Si Si O O O O O Si O O O O O O O O O Si O O O Si Si O O O Si O Si O O Si Si O O Hf Hf O O Hf O Hf O O O O Hf Hf O Hf O Hf O O Hf O O O O O Hf O Hf O O O O Hf O O O O Hf O O Hf O O Hf Hf O O Hf O Hf Hf O Hf O O O Hf O O O Hf O O O O O O Hf Hf O Sr Sr Sr O O Sr O O Sr Sr O O O Sr O O Sr Sr Sr Sr O O O Sr", "tags": "010100001111110111111101100110010010111010000111100000100001010011010010121221122121122112221112211121211111221211112211122212121221221222121222111111111111111111111111", "positions_angstrom": [[3.743, 9.258, 7.583], [6.094, 5.533, 13.289], [0.996, 9.025, 6.742], [4.862, 1.196, 11.074], [5.669, 6.847, 7.749], [3.729, 0.395, 7.797], [1.188, 6.043, 6.422], [9.689, 3.949, 6.191], [7.475, 9.298, 12.429], [0.907, 9.282, 15.615], [7.369, 6.122, 11.26], [8.688, 1.344, 9.626], [1.313, 7.157, 10.273], [0.899, 5.926, 11.265], [6.398, 7.084, 9.174], [5.964, 10.25, 15.562], [5.684, 8.097, 14.294], [6.105, 1.094, 16.493], [0.41, 4.691, 10.22], [9.139, 0.199, 10.655], [6.283, 0.589, 18.005], [10.168, 6.963, 15.029], [3.985, 4.706, 6.544], [5.824, 3.858, 11.019], [5.884, 8.591, 15.801], [5.349, 4.508, 5.618], [6.988, 3.467, 7.452], [8.68, 2.594, 10.644], [1.49, 0.274, 13.121], [10.188, 5.199, 8.856], [9.614, 4.097, 7.818], [10.007, 9.084, 12.43], [8.946, 6.193, 9.141], [3.477, 3.138, 6.782], [10.221, 6.19, 12.264], [4.702, 2.614, 8.864], [6.699, 4.825, 11.996], [1.044, 7.838, 14.942], [4.737, 2.656, 10.528], [4.295, 1.884, 7.479], [8.298, 2.482, 12.32], [2.595, 9.152, 6.434], [4.532, 5.652, 7.794], [8.241, 4.316, 5.485], [0.747, 9.041, 8.352], [9.67, 2.097, 13.024], [2.822, 3.968, 12.501], [8.493, 8.322, 10.277], [8.047, 4.098, 12.618], [8.18, 1.117, 6.447], [0.695, 7.567, 6.075], [9.844, 1.242, 8.457], [0.072, 10.287, 6.253], [0.232, 5.026, 5.605], [1.616, 9.567, 10.893], [2.716, 5.594, 6.018], [6.854, 4.629, 6.3], [5.634, 1.477, 6.667], [7.288, 1.22, 8.858], [3.273, 3.248, 11.08], [9.772, 1.103, 6.805], [8.717, 9.378, 11.473], [5.046, 8.304, 7.246], [3.22, 8.6, 8.976], [2.324, 5.494, 11.986], [7.796, 6.925, 9.95], [6.85, 6.189, 6.81], [1.705, 8.557, 9.606], [0.929, 5.877, 8.033], [10.278, 2.436, 6.007], [1.12, 9.377, 12.483], [7.044, 1.832, 7.362], [6.826, 0.195, 20.67], [3.479, 3.166, 23.149], [5.572, 1.4, 19.717], [2.23, 6.658, 24.736], [6.333, 4.912, 25.16], [10.253, 6.807, 19.535], [3.393, 9.947, 21.076], [1.083, 4.908, 25.162], [2.23, 3.16, 24.736], [4.298, 1.445, 21.455], [8.728, 3.159, 23.15], [9.646, 1.447, 21.356], [10.218, 3.234, 16.051], [10.142, 8.408, 23.632], [7.48, 3.16, 24.736], [4.695, 4.847, 21.475], [3.287, 3.378, 21.008], [1.086, 8.408, 25.156], [4.892, 8.412, 23.631], [6.007, 10.162, 23.346], [1.304, 1.276, 17.569], [3.228, 6.66, 17.362], [1.62, 10.486, 20.355], [1.085, 1.41, 25.159], [8.727, 6.663, 23.149], [7.645, 4.772, 16.869], [1.436, 2.969, 20.021], [3.75, 6.668, 21.045], [3.526, 4.914, 25.108], [8.795, 6.659, 21.061], [0.756, 6.656, 23.346], [4.195, 3.014, 19.283], [4.789, 8.42, 21.496], [9.846, 9.924, 19.314], [8.637, 10.05, 20.991], [10.024, 8.478, 21.575], [0.758, 3.16, 23.345], [3.476, 10.159, 23.148], [7.802, 8.197, 20.347], [10.143, 4.908, 23.633], [1.938, 8.186, 18.218], [6.878, 2.887, 19.898], [0.433, 1.277, 19.301], [9.097, 1.964, 18.885], [8.777, 1.414, 25.107], [2.229, 10.158, 24.733], [8.733, 3.164, 17.24], [4.189, 10.308, 19.326], [2.314, 8.123, 21.033], [10.143, 1.411, 23.632], [6.334, 1.41, 25.161], [7.478, 6.661, 24.735], [8.648, 3.32, 20.618], [3.527, 8.41, 25.106], [0.812, 8.568, 19.786], [3.527, 1.412, 25.101], [4.568, 8.291, 16.749], [8.774, 4.911, 25.104], [4.892, 4.912, 23.632], [10.024, 4.856, 21.46], [8.778, 8.411, 25.108], [8.727, 10.162, 23.15], [0.754, 4.951, 19.636], [6.006, 3.161, 23.347], [3.477, 6.661, 23.149], [6.335, 8.413, 25.158], [9.497, 4.306, 18.897], [0.754, 10.159, 23.346], [1.818, 5.302, 18.011], [4.895, 1.41, 23.63], [7.481, 10.161, 24.737], [6.006, 6.662, 23.344], [5.994, 8.71, 18.946], [5.863, 3.9, 15.088], [0.968, 1.803, 11.287], [7.015, 1.774, 12.877], [7.421, 1.99, 16.128], [8.008, 7.259, 13.589], [1.689, 8.11, 13.36], [1.514, 3.246, 13.035], [9.097, 6.752, 17.218], [2.779, 3.245, 17.058], [4.372, 6.733, 19.149], [3.88, 4.156, 13.66], [7.596, 5.229, 20.582], [5.902, 4.834, 18.808], [2.28, 6.943, 15.542], [7.193, 8.07, 16.591], [2.88, 10.074, 17.026], [10.529, 0.962, 14.975], [5.544, 0.021, 12.939], [3.908, 6.609, 13.687], [4.737, 1.928, 16.268], [4.358, 5.177, 16.709], [2.291, 5.233, 20.91], [10.248, 4.482, 13.969]]}, "run_times": ["melt and quench of 2 cells with the learned potential PET-MAD, 64 runs (168 atoms): 3,206 to 5,577 s each on 4 vCPUs (AMD EPYC, Intel Xeon).", "r²SCAN relaxation, 128 runs (168 atoms): 98 to 1,326 s each on 16 vCPUs (AMD EPYC, Intel Xeon).", "HSE06 single point, 4 runs (168 atoms): 426 to 1,154 s each on 16 vCPUs (AMD EPYC, Intel Xeon)."]}